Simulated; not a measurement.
{"formula": "AgCdTeBr", "space_group": "R3m", "property": "band gap", "method": {"name": "HSE06, without phonons or spin–orbit coupling, but for the values that name the coupling", "program": "dft", "known_error": "In our tests on 80 compounds of Cu or Ag, HSE06 missed the measured gap by 0.35 eV on average, and was usually too narrow."}, "notes": ["The change that spin–orbit coupling makes to the gap is from HSE06 made self-consistent with it."], "structure": {"cell": {"a": 4.548, "c": 21.746}, "sites": [["Ag", "3a", 0, 0, 0], ["Cd", "3a", 0, 0, 0.4977], ["Te", "3a", 0, 0, 0.1247], ["Br", "3a", 0, 0, 0.6235]], "relaxed_in": "r²SCAN+rVV10", "starting_structure": "a calculated one from the Alexandria database"}, "values": {"band_gap_eV": 1.72, "gap_type": "direct", "valence_top_at": "Γ", "conduction_bottom_at": "Γ", "least_direct_gap_eV": 1.72, "band_gap_with_spin_orbit_eV": 1.43, "least_direct_gap_with_spin_orbit_eV": 1.43}, "ground_state": {"method": "r²SCAN+rVV10", "program": "dft", "energy_above_hull_meV_per_atom": 112, "band_gap_eV": 1.17, "band_gap_with_spin_orbit_eV": 0.93, "magnetic_order": "none"}, "run_times": {"this_property": ["HSE06 single point with band energies (4 atoms, 108 k-points, bands at 1 k-point): 20 s on 16 vCPUs (AMD EPYC).", "HSE06 single point (4 atoms, 32 k-points): 8 s on 16 vCPUs (Intel Xeon).", "HSE06+SOC single point (4 atoms, 32 k-points): 32 s on 16 vCPUs (Intel Xeon).", "Together these used 16 vCPU-minutes."]}}